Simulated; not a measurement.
{"formula": "Ba2YB18", "space_group": "P4/mmm", "property": "electric field gradients and quadrupole couplings", "method": {"name": "r²SCAN", "program": "dft", "known_error": "In our tests on 74 crystals, 83 quadrupole couplings of various elements lay typically 10% from the measured ones, and within 25% four times in five, though small ones can be far off."}, "notes": ["The gradients are for atoms at rest. Vzz is the tensor's principal value of largest size. A coupling is the size of eQVzz/h, for the isotope's tabulated quadrupole moment Q (Stone, IAEA, INDC(NDS)-0833, 2021). A site's number counts its element's sites in the structure's order."], "caution": "Some of these results are doubtful; see the notes after them.", "structure": {"cell": {"a": 4.202, "c": 12.618}, "sites": [["Ba", "2g", 0, 0, 0.332], ["Y", "1a", 0, 0, 0], ["B", "2h", 0.5, 0.5, 0.0646], ["B", "2h", 0.5, 0.5, 0.2617], ["B", "2h", 0.5, 0.5, 0.4005], ["B", "4o", 0.2039, 0.5, 0.5], ["B", "8t", 0.202, 0.5, 0.1612]], "relaxed_in": "r²SCAN", "starting_structure": "a guess, made by putting other elements into another crystal's structure, and relaxing or resizing it with learned potentials"}, "values": {"sites": {"Ba": {"Vzz_1e21_V_per_m2": 0.11, "asymmetry": 0.0, "isotope": "137Ba", "quadrupole_coupling_size_MHz": 0.601, "highest_NQR_line_MHz": 0.3}, "Y": {"Vzz_1e21_V_per_m2": -0.4, "asymmetry": 0.0}, "B1": {"Vzz_1e21_V_per_m2": -1.35, "asymmetry": 0.0, "Vzz_axis": "along c (towards a neighbouring B)", "isotope": "11B", "quadrupole_coupling_size_MHz": 1.33, "highest_NQR_line_MHz": 0.664}, "B2": {"Vzz_1e21_V_per_m2": -0.94, "asymmetry": 0.0, "Vzz_axis": "along c (towards a neighbouring B)", "isotope": "11B", "quadrupole_coupling_size_MHz": 0.922, "highest_NQR_line_MHz": 0.461}, "B3": {"Vzz_1e21_V_per_m2": -0.77, "asymmetry": 0.0, "Vzz_axis": "along c (towards a neighbouring B)", "isotope": "11B", "quadrupole_coupling_size_MHz": 0.758, "highest_NQR_line_MHz": 0.379}, "B4": {"Vzz_1e21_V_per_m2": -1.0, "asymmetry": 0.11, "Vzz_axis": "at right angles to c (towards a neighbouring B)", "isotope": "11B", "quadrupole_coupling_size_MHz": 0.983, "highest_NQR_line_MHz": 0.493}, "B5": {"Vzz_1e21_V_per_m2": -1.05, "asymmetry": 0.12, "Vzz_axis": "at right angles to c (towards a neighbouring B)", "isotope": "11B", "quadrupole_coupling_size_MHz": 1.03, "highest_NQR_line_MHz": 0.518}}}, "ground_state": {"method": "r²SCAN", "program": "dft", "energy_above_hull_meV_per_atom": 0, "magnetic_order": "none"}, "notes_on_the_results": {"notes": ["By Löwdin's projections, B1's p orbital along the axis of Vzz holds 0.94 electrons, and the two across it 0.79 each on average; B4's p orbital along the axis of Vzz holds 0.91 electrons, and the two across it 0.77 each on average; B5's p orbital along the axis of Vzz holds 0.91 electrons, and the two across it 0.78 each on average. These counts move charge from anions to cations, so they compare only between sites with like neighbours, and to about 0.03 electron. In our tests an imbalance of under 0.2 electron followed the gradient poorly.", "At Ba and Y, a coarser mesh of k-points may change the gradient by up to a quarter, or by 0.04 × 10²¹ V/m² where it is small."]}, "run_times": {"this_property": ["r²SCAN single point with electric field gradients, 2 runs (21 atoms): 6 s (864 k-points) and 6 s (392 k-points) on 16 vCPUs (AMD EPYC).", "r²SCAN single point (21 atoms, 392 k-points): 6 s on 16 vCPUs (AMD EPYC).", "Together these used 4.8 vCPU-minutes."]}}